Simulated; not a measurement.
{"formula": "Mg2Ag3Au3", "space_group": "Immm", "property": "optical response and colour of a metal", "method": {"name": "r²SCAN", "program": "dft", "known_error": "In our tests on 21 metals, its reflectance near 633 nm missed the measured one by 4 percentage points in the median, but by 19 to 28 in copper, TiN and AuAl₂, and in an earlier test by 38 in VN."}, "notes": ["The spectrum is that of independent particles, without local fields or spin–orbit coupling. The free electrons' damping isn't calculated, but taken as 0.1 eV. The transitions between bands are smeared by 0.1 eV, and their lifetimes, which would smooth peaks and dips, are left out.", "A reflectance is a flat surface's at normal incidence, and the colour is that of its mirror reflection in daylight. They and ε are means over polarisations. The film is free-standing and has that mean ε, and the sunlight is AM1.5G. The sphere is far smaller than the wavelength, and a value for a range is a mean over photon energy.", "r²SCAN puts the filled d bands of Ag and Au too high, so any transitions from them begin too low, in a true metal by some tenths of an eV.", "The lowest plasmon is taken as the first energy at which ε₁ rises through zero with an ε₂ under 2, or under 5 if that zero is sharp."], "structure": {"cell": {"a": 4.799, "b": 4.792, "c": 12.187}, "sites": [["Mg", "4i", 0, 0, 0.2529], ["Ag", "2a", 0, 0, 0], ["Ag", "4j", 0.5, 0, 0.3769], ["Au", "2c", 0.5, 0.5, 0], ["Au", "4j", 0.5, 0, 0.1335]], "relaxed_in": "r²SCAN", "starting_structure": "a calculated one from the Alexandria database"}, "values": {"unscreened_plasma_energy_of_free_electrons_eV": 7.08, "least_unscreened_plasma_energy_over_polarisations_eV": 6.84, "polarisation_of_plasmon_and_onset": "none, as they are those of the mean ε", "lowest_plasmon_eV": null, "interband_onset_eV": null, "reflectance_percent": {"450 nm": 64, "550 nm": 84, "633 nm": 87, "650 nm": 87}, "permittivity_at_633_nm": {"ε1": -20, "ε2": 7.2}, "interband_ε2": {"0.5 eV": 77, "0.75 eV": 67, "1 eV": 47, "1.25 eV": 24, "1.5 eV": 15, "2 eV": 6.1, "3 eV": 5.0, "5 eV": 4.1}, "plasmonic_quality_−ε1/ε2_at_633_nm": 2.7, "colour_CIELAB": {"L*": 93, "a*": -3, "b*": 14, "C*": 14}, "sunlight_absorbed_by_an_opaque_piece_percent": 18, "daylight_through_a_10_nm_film_percent": 42, "width_of_hyperbolic_range_eV": 0.0, "absorption_of_a_small_sphere_in_water_um2_per_um3": {"400 to 700 nm": 27, "700 to 1350 nm": 1.7}, "mean_interband_ε2_from_800_to_2500_nm": 44}, "ground_state": {"method": "r²SCAN", "program": "dft", "energy_above_hull_meV_per_atom": 65, "magnetic_order": "none"}, "notes_on_the_results": {"notes": ["The free electrons' plasma energy is 7.08 eV (7.1 along a, 7.3 along b and 6.8 along c). The mean ε₁ first rises through zero at 6.89 eV, but with an ε₂ of 2.6 that is too damped to count as a plasmon. With such a loss a zero counts only if its width is under a fifth of its energy, and this one's width is more than that energy. The mean ε has no plasmon up to 22 eV.", "Up to 8 eV, the mean ε₂ of the transitions between bands has a local peak of 5.2 at 2.9 eV. It is already over 1 at 0.3 eV, the lowest energy that is looked at, so no onset is given.", "At 633 nm, depending on the polarisation, it reflects 84% along a, 87% along b and 89% along c, a contrast of 4 points by the unrounded values.", "The absorption of a small sphere of it in water has no strong, clear peak between 0.5 and 5 eV, but rises to 106 μm² per μm³ by 5 eV. The sphere's plasmon needs ε₁ near −3.5 and a small ε₂.", "From 6.44 eV to 7.21 eV, ε₁ is negative for one polarisation and positive for another. But to count as hyperbolic it has to be larger in size than ε₂ in both, and no such range is 0.05 eV wide. Within that stretch it comes nearest at 6.81 eV, where ε is −0.13 + 2.6i along a, −0.24 + 2.6i along b and 0.25 + 2.6i along c."]}, "run_times": {"this_property": ["r²SCAN single point with independent-particle optics (8 atoms, 480 k-points, 240-point k-mesh for the optics, 112 bands, k·p interpolation between the k-points): 83 s on 4 vCPUs (AMD EPYC)."]}}